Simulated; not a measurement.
{"formula": "Mg8CoSn2", "space_group": "C2/m", "property": "plasma frequency and Fermi velocity", "method": {"name": "r²SCAN", "program": "The DFT code and BoltzTraP2 26.3.1", "known_error": "In our tests on 28 metals, its plasma frequencies missed the measured ones by 13% in the median and were mostly too high, most of all in the magnets Fe and FeSn, at 1.7 and 2.6 times the measured."}, "notes": ["BoltzTraP2 interpolated the bands from 5050 irreducible k-points. The sums over the Fermi surface are at 300 K, without spin–orbit coupling, averaged over magnetic domains. The plasma frequency is Drude's, unscreened. All electrons are taken to have one mean free path λ, which isn't calculated. Correlations that make electrons heavier are left out.", "These are the figures of the magnetic order that is given, and can change much with that order.", "The remaining notes are on the crystal's structure and ground state.", "r²SCAN puts the magnetic metals Cr, Fe and Co too low in energy beside many of their compounds, so one that has been made can seem unstable, most of all where that element is among its competing phases.", "r²SCAN can give a metal moments that are too large, or that the real one lacks, and can choose the wrong order."], "structure": {"cell": {"a": 15.946, "b": 4.78, "c": 6.797, "beta": 114.95}, "sites": [["Mg", "4i", 0.1281, 0, 0.388], ["Mg", "4i", 0.1343, 0, 0.8844], ["Mg", "4i", 0.3203, 0, 0.8117], ["Mg", "4i", 0.4976, 0, 0.2236], ["Co", "2a", 0, 0, 0], ["Sn", "4i", 0.3199, 0, 0.3206]], "relaxed_in": "r²SCAN", "starting_structure": "a calculated one from the Alexandria database"}, "values": {"plasma_frequency_eV": 2.79, "rms_fermi_velocity_1e5_m_per_s": 4.03, "resistivity_times_mean_free_path_1e-16_ohm_m2": 28.8, "lowest_plasma_frequency_eV": 2.49, "highest_plasma_frequency_eV": 2.97, "resistivity_times_mean_free_path_along_best_axis_1e-16_ohm_m2": 25.0, "resistivity_times_mean_free_path_along_worst_axis_1e-16_ohm_m2": 35.3}, "ground_state": {"method": "r²SCAN", "program": "dft", "energy_above_hull_meV_per_atom": 113, "magnetic_order": "antiferromagnetic"}, "notes_on_the_results": {"notes": ["The plasma frequency is 2.97 eV along b, 2.88 at 5° from the normal to the bc plane and 2.49 at 5° from c, with a root mean square of 2.79. On their own k-mesh, these sums have 0.39 states per eV and atom at the Fermi level.", "The resistivity times λ is 25.0 × 10⁻¹⁶ Ω m² along b, 28.0 at 4° from the normal to the bc plane and 35.3 at 4° from c, with a harmonic mean of 28.8."]}, "run_times": {"this_property": ["r²SCAN single point with band energies, 18 runs (22 atoms, 216 k-points, spin-polarised): from 1.8 min (bands at 91 k-points) to 12 min (bands at 632 k-points) on 16 vCPUs, summing to 54 min.", "BoltzTraP2, band interpolation and Boltzmann transport, 4 runs (22 atoms, 16 bands): from 3 s (91 irreducible k-points) to 20 s (1,826 irreducible k-points) on 4 vCPUs (AMD EPYC), summing to 35 s.", "BoltzTraP2, band interpolation and Boltzmann transport (22 atoms, 16 bands, 5,050 irreducible k-points): 82 s on 32 vCPUs (AMD EPYC).", "Together these used 15 vCPU-hours."]}}